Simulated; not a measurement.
{"formula": "Sn3N4", "space_group": "Fd-3m", "property": "band gap under pressure", "method": {"name": "r²SCAN, from cells of slightly less and more volume with the shape and atoms relaxed, at 0 K", "program": "dft", "known_error": "In our tests of r²SCAN on nine mostly stiff crystals without moments, the gap's dE/d ln V was on average 1.0 eV from the measured one and its dE/dP 7 meV per GPa, though a soft crystal's error per GPa can be many times that."}, "notes": ["The slopes leave out spin–orbit coupling, which can change them."], "structure": {"origin_choice": 2, "cell": {"a": 9.037}, "sites": [["Sn", "8a", 0.125, 0.125, 0.125], ["Sn", "16d", 0.5, 0.5, 0.5], ["N", "32e", 0.259, 0.259, 0.259]], "relaxed_in": "r²SCAN", "starting_structure": "a calculated one from the Materials Project"}, "values": {"gap_slope_with_pressure_meV_per_GPa": 52.5, "gap_slope_with_log_volume_eV": -9.85, "least_direct_gap_slope_with_log_volume_eV": -9.85, "hydrostatic_bulk_modulus_GPa": 188}, "measured": ["The measured bulk modulus is 191.8 GPa, by x-ray diffraction under pressure, on a nanocrystalline powder (Kearney et al., Angewandte Chemie International Edition, 2018).", "Another published value of the bulk modulus is 158 ± 11 GPa, by x-ray diffraction under pressure, on a powder (Zerr et al., EUROfusion Preprint WP17ER-PR(18) 20925, 2018).", "A bulk modulus that is fitted to volumes under pressure depends on how fast the fit lets it rise with pressure, and can be off by several per cent. At room temperature it also tends to lie below its value at 0 K.", "Measured: bulk modulus 149 GPa (γ, spinel, equation of state)."], "ground_state": {"method": "r²SCAN", "program": "dft", "energy_above_hull_meV_per_atom": 89, "band_gap_eV": 0.92, "band_gap_with_spin_orbit_eV": 0.92, "magnetic_order": "none"}, "notes_on_the_results": {"notes": ["With 2% less and more volume (steps of 0.02 in ln V), and the shape and atoms relaxed, the pressure changes by +3.94 and −3.57 GPa, which is a bulk modulus of 188 GPa.", "The r²SCAN gap changes by +198 meV when squeezed and by −196 meV when stretched, so dE/d ln V is −9.85 eV and dE/dP is 52.5 meV per GPa.", "The gap stays direct, so the least direct gap has nearly the same slope.", "The remaining notes are on the crystal's structure and ground state.", "At its size, the gap in r²SCAN is typically 20 to 40% too narrow, by our tests, and can be under half the real one."]}, "run_times": {"this_property": ["r²SCAN relaxation in a fixed cell, 3 runs (14 atoms, 6×6×6 k-mesh): from 14 s (2 steps) to 18 s (1 step) on 4 vCPUs, summing to 46 s.", "r²SCAN single point with band energies, 3 runs (14 atoms, bands at 22 k-points): from 9 s (4×4×4 k-mesh) to 9 s (5×5×5 k-mesh) on 4 vCPUs (AMD EPYC), summing to 27 s.", "Together these used 4.9 vCPU-minutes."]}}